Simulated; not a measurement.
{"formula": "BaSb2Se4", "space_group": "P2_1/c", "property": "point defect", "of": {"defect": "Sb on Se's site", "site": ["Se", "4e", 0.3978, 0.0758, 0.3967]}, "method": {"name": "DD-RSH-CAM supercell at one k-point, with the atoms held where r²SCAN+rVV10 left them after a search in PBEsol, and corrected for its size", "program": "VASP 6.6.1, with our DFT code for the band gap and the permittivities, and pydefect 0.10.1 for the correction"}, "notes": ["VASP then ran DD-RSH-CAM on six of the defect's structures and on the perfect cell, with the atoms held. Those are the states that were stable in r²SCAN or might become so, and the hybrid hasn't tested any other charge. The valence-band top is the perfect cell's highest level, moved by r²SCAN's step from its k-point to the true top, and the gap of 1.7 eV is DD-RSH-CAM's by our DFT code. These values leave out spin–orbit coupling, which narrows the ground state's gap by 0.07 eV. DD-RSH-CAM's share of exact exchange falls from 100% at short range to 10% at long range, which is the inverse of the crystal's electronic permittivity, and is half way between at 0.4 Å.", "Only the nearest neighbours are listed, so longer bonds may be left out.", "The remaining notes are on the crystal's structure and ground state.", "The gap in r²SCAN+rVV10 is typically 20 to 30% too narrow, by our tests."], "caution": "Some of these results are doubtful; see the notes after them.", "values": {"host_band_gap_eV": 1.74, "stable_charges": [2, 1, -1], "further_charges_may_be_stable": true, "transition_levels": [{"charges": "+2/+1", "above_valence_band_eV": 0.18, "below_conduction_band_eV": 1.55}, {"charges": "+1/-1", "above_valence_band_eV": 0.65, "below_conduction_band_eV": 1.08}]}, "structure": {"cell": {"a": 8.572, "b": 20.863, "c": 12.495, "beta": 132.21}, "sites": [["Ba", "4e", 0.1572, 0.1913, 0.1053], ["Ba", "4e", 0.3378, 0.7039, 0.8951], ["Sb", "4e", 0.0106, 0.5058, 0.3551], ["Sb", "4e", 0.1611, 0.6224, 0.1422], ["Sb", "4e", 0.3773, 0.1108, 0.882], ["Sb", "4e", 0.3956, 0.0347, 0.5936], ["Se", "4e", 0.0168, 0.0362, 0.6654], ["Se", "4e", 0.1906, 0.6454, 0.3595], ["Se", "4e", 0.2017, 0.2172, 0.8564], ["Se", "4e", 0.2321, 0.1553, 0.5717], ["Se", "4e", 0.2343, 0.5879, 0.6787], ["Se", "4e", 0.3174, 0.7301, 0.1461], ["Se", "4e", 0.3643, 0.0584, 0.0695], ["Se", "4e", 0.3978, 0.0758, 0.3967]], "relaxed_in": "r²SCAN+rVV10", "starting_structure": "a measured one from the Crystallography Open Database"}, "ground_state": {"method": "r²SCAN+rVV10", "program": "our DFT code", "energy_above_hull_meV_per_atom": 0, "magnetic_order": "none"}, "notes_on_the_results": {"notes": ["Charges from +3 to −1 were calculated, in a supercell of 112 atoms whose images lie 12.5 Å apart. There, at one mean-value k-point, away from Γ, VASP relaxed 16 defect structures with PBEsol, and then, with r²SCAN+rVV10, the best at each charge that the defect held. A relaxation stops, often at its first step in the second functional, once it is predicted to gain under 4 meV more in the first or 8 meV in the second, and that gain is counted. One that runs out of steps may have up to 50 meV left. The size correction (after Kumagai and Oba) uses a static permittivity of 17 to 50 by axis. Of three sites it is on the one that is lowest at a charge of −1, by 0.02 and 0.78 eV in PBEsol. Its other charges were started only there, and on another site its levels may differ. Of the eight sites that Se has, only three were calculated.", "As the Fermi level rises through the gap, the defect's charge goes from +2 to +1, then −1. (+2/+1) lies 0.18 eV above the valence-band top and 1.55 eV below the conduction-band bottom. (+1/−1) lies 0.65 eV above the valence-band top and 1.08 eV below the conduction-band bottom. It takes more than one electron at once, but there the charge 0 lies 0.07 eV higher, so near that a negative U isn't shown.", "Counting from the valence-band top, the study from r²SCAN+rVV10's energies, in HSE06's gap of 1.6 eV, has (+2/+1) at 0.16 eV; (+1/−1) at 0.57 eV. That puts (+2/+1) 1.49 eV and (+1/−1) 1.08 eV below HSE06's conduction-band bottom.", "At a charge of −1, it has 3 Sb at 2.82 to 2.95 Å and 2 Ba at 3.46 to 3.58 Å, where Se had 3 Sb at 2.62 to 3.08 Å and 2 Ba at 3.33 to 3.64 Å. At a charge of +1, it has 1 Se at 2.72 Å, 2 Sb at 2.85 to 3.03 Å and 2 Ba at 3.42 to 3.74 Å, where Se had 3 Sb at 2.62 to 3.08 Å and 2 Ba at 3.33 to 3.64 Å (of which 1 Sb is now 3.33 Å away), and lies 0.5 Å off the site. At a charge of +2, with one unpaired electron and 33% of the atoms' spin on one Sb, it has 1 Se at 2.69 Å, 2 Sb at 2.87 to 3.09 Å and 2 Ba at 3.48 to 3.80 Å, where Se had 3 Sb at 2.62 to 3.08 Å and 2 Ba at 3.33 to 3.64 Å (of which 1 Sb is now 3.37 Å away), and lies 0.6 Å off the site.", "That near the valence-band top, and at so high a charge, (+2/+1) may not lie in the gap at all, given the error of the correction for the cell's size."], "on_the_method": {"known_error": "This sort of defect wasn't checked systematically, but donors' levels deeper than 0.1 eV were 0.4 eV from measured ones on average, and anion vacancies' 0.2 eV."}}, "run_times": {"this_property": ["Our DFT code, r²SCAN DFPT permittivity and Born charges with their ground state (56 atoms, 12 k-points, further k-points of its own for the field's response): 9.8 min on 16 vCPUs (Intel Xeon).", "Our DFT code, RPA@r²SCAN dielectric matrix at one q-point with its ground state (56 atoms, 1 k-point, 6,904 empty bands, 100 eV screening cutoff): 32 min on 16 vCPUs (Intel Xeon).", "Our DFT code, DD-RSH-CAM single point (56 atoms, 4 k-points): 27 min on 32 vCPUs (Intel Xeon).", "Our DFT code, DD-RSH-CAM's screened stand-in single point with band energies (56 atoms, 4 k-points, bands at 3 k-points): 91 min on 32 vCPUs (Intel Xeon).", "Our DFT code, r²SCAN single point, 2 runs (56 atoms): 21 s (8 k-points) and 43 s (24 k-points) on 16 vCPUs (AMD EPYC).", "Our DFT code, r²SCAN single point with band energies, 6 runs (56 atoms, 8 k-points): from 32 s (bands at 11 k-points) to 1.9 min (bands at 53 k-points) on 16 vCPUs (AMD EPYC), summing to 7.0 min.", "Our DFT code, r²SCAN single point with band energies (56 atoms, 16 k-points, bands at 4 k-points): 3.2 min on 4 vCPUs (Intel Xeon).", "Our DFT code, HSE06 single point with band energies (56 atoms, 4 k-points, bands at 3 k-points): 95 min on 32 vCPUs (Intel Xeon).", "Our DFT code, r²SCAN DFPT Γ-point phonons, permittivity and Born charges with their ground state (56 atoms, 12 k-points, further k-points of its own for the field's response): 17 min on 16 vCPUs (AMD EPYC).", "Our DFT code, r²SCAN DFPT Γ-point phonons with their ground state (56 atoms, 36 k-points): 32 s on one H100 GPU.", "pydefect, finite-size charge corrections, 27 runs: 2 to 6 s each on 4 vCPUs (AMD EPYC), summing to 88 s.", "Its runs, timed or not, include those on the perfect crystal, and the semilocal search for the defect's structures."]}}